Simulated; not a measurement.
{"formula": "TiNbSi2As2", "space_group": "P4mm", "property": "optical response and colour of a metal", "method": {"name": "r²SCAN", "program": "dft", "known_error": "In our tests on 21 metals, its reflectance near 633 nm missed the measured one by 4 percentage points in the median, but by 19 to 28 in copper, TiN and AuAl₂, and in an earlier test by 38 in VN."}, "notes": ["The spectrum is that of independent particles, without local fields or spin–orbit coupling. The free electrons' damping isn't calculated, but taken as 0.1 eV. The transitions between bands are smeared by 0.1 eV, and their lifetimes, which would smooth peaks and dips, are left out.", "A reflectance is a flat surface's at normal incidence, and the colour is that of its mirror reflection in daylight. They and ε are means over polarisations. The film is free-standing and has that mean ε, and the sunlight is AM1.5G. The sphere is far smaller than the wavelength, and a value for a range is a mean over photon energy.", "The lowest plasmon is taken as the first energy at which ε₁ rises through zero with an ε₂ under 2, or under 5 if that zero is sharp. The strongest peak of energy loss can lie far higher. Over 8 eV ε₁ often grazes zero, so the plasmon can be many eV wide, and another zero could have counted. Its energy hasn't been tested against measurement."], "structure": {"cell": {"a": 3.483, "c": 7.88}, "sites": [["Ti", "1a", 0, 0, 0], ["Nb", "1b", 0.5, 0.5, 0.485], ["Si", "2c", 0.5, 0, 0.7444], ["As", "1a", 0, 0, 0.3481], ["As", "1b", 0.5, 0.5, 0.1229]], "relaxed_in": "r²SCAN", "starting_structure": "a calculated one from the Open Quantum Materials Database"}, "values": {"unscreened_plasma_energy_of_free_electrons_eV": 3.55, "least_unscreened_plasma_energy_over_polarisations_eV": 2.12, "polarisation_of_plasmon_and_onset": "across c", "lowest_plasmon_eV": 19.99, "interband_onset_eV": null, "reflectance_percent": {"450 nm": 54, "550 nm": 50, "633 nm": 48, "650 nm": 48}, "permittivity_at_633_nm": {"ε1": 21, "ε2": 18}, "interband_ε2": {"0.5 eV": 18, "0.75 eV": 17, "1 eV": 19, "1.25 eV": 16, "1.5 eV": 13, "2 eV": 19, "3 eV": 25, "5 eV": 15}, "colour_CIELAB": {"L*": 76, "a*": 0, "b*": -3, "C*": 3}, "sunlight_absorbed_by_an_opaque_piece_percent": 50, "daylight_through_a_10_nm_film_percent": 18, "width_of_hyperbolic_range_eV": 0.0, "absorption_of_a_small_sphere_in_water_um2_per_um3": {"400 to 700 nm": 6.8, "700 to 1350 nm": 4.2}, "mean_interband_ε2_from_800_to_2500_nm": 16}, "ground_state": {"method": "r²SCAN", "program": "dft", "energy_above_hull_meV_per_atom": 16, "magnetic_order": "none"}, "notes_on_the_results": {"notes": ["The free electrons' plasma energy is 3.55 eV (4.1 across c and 2.1 along c). The plasmon is given for light polarised across c, where the crystal conducts best. That polarisation's ε₁ first rises through zero at 0.81 eV, but with an ε₂ of 20 that is too damped to count as a plasmon. The lowest zero that is sharp, or has little loss, is the plasmon at 19.99 eV.", "Up to 8 eV, the mean ε₂ of the transitions between bands has a local peak of 27 at 2.7 eV. For light polarised across c, the ε₂ of the transitions between bands is already over 1 at 0.3 eV, the lowest energy that is looked at, so no onset is given. A clear window, in which it stays under 1 just above the plasmon, is looked for only where the plasmon lies under 5 eV.", "At 633 nm, depending on the polarisation, it reflects 47% across c and 52% along c, a contrast of 5 points.", "Between 0.5 and 5 eV, a small sphere of it in water absorbs with its most prominent peak at 1.28 eV, where its cross-section for each volume is 5.0 μm² per μm³ and ε is 7.0 + 15i for the polarisation that absorbs most. By 5 eV that cross-section has risen further, to 35. The sphere's plasmon needs ε₁ near −3.5 and a small ε₂.", "From 0.32 eV to 0.80 eV, ε₁ is negative for one polarisation and positive for another, and that is the widest of several such stretches. But to count as hyperbolic it has to be larger in size than ε₂ in both, and no such range is 0.05 eV wide. Within that stretch it comes nearest at 0.59 eV, where ε is −23 + 24i across c and 19 + 21i along c."]}, "run_times": {"this_property": ["r²SCAN single point with independent-particle optics (6 atoms, 600 k-points, 40 empty bands): 7.1 min on 4 vCPUs (AMD EPYC)."]}}